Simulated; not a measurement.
{"formula": "RhIn6Bi2", "space_group": "P-62m", "property": "orbital make-up of the electronic states", "method": {"name": "r²SCAN+rVV10, with Löwdin's projections of the states", "program": "our DFT code", "known_error": "In our tests on 61 crystals, our DFT code and VASP agreed within 0.05 eV on a centre and 1 point on a share nine times in ten, but another choice of orbitals often changes a share by 10 to 60% of itself, and typically moves a centre by 0.1 eV, or by 0.3 for an early metal's d and 0.7 for a metal's p."}, "notes": ["Our DFT code projects the states on free atoms' orbitals, made orthogonal by Löwdin's method, and our own script averages over energy, so counts and shares are approximate.", "A shell's centre is the mean energy of the middle 80% of its filled states, over all its element's atoms, and its marks are the means around their 10% and 90% points. Its count includes its share of the bonds, so a formally empty shell has one too.", "Energies are from the Fermi level, and states are counted down to −12 eV, or −17 for In 5s, In 5p, Bi 6s and Bi 6p. A shell may have gaps between its marks, so its centre is a mean and needn't be a level. Weight in a distant band can pull a mark far out, and the centre too.", "Densities of states are of both spins, and are converged to about 5%, except beside narrow peaks and in dips. Those at the Fermi level are averaged over about 0.1 eV, so beside a steep edge they take in its tail.", "The rest of the states lies in shells that aren't named, such as most elements' outer s, or in no orbital, as between the atoms. Most metals' empty p shells aren't projected on, so their neighbours' counts and shares take in part of that weight.", "These states are calculated without spin–orbit coupling, which would split Bi 6p and In 5p."], "structure": {"cell": {"a": 7.919, "c": 4.228}, "sites": [["Rh", "1a", 0, 0, 0], ["In", "3f", 0.355, 0, 0], ["In", "3g", 0.7683, 0, 0.5], ["Bi", "2d", "1/3", "2/3", 0.5]], "relaxed_in": "r²SCAN+rVV10", "starting_structure": "a calculated one from the Alexandria database"}, "values": {"filled_shells": {"Rh 4d": {"electrons_per_atom": 8.5, "centre_eV": -2.47, "lower_mark_eV": -4.3, "upper_mark_eV": -1.2}, "In 5s": {"electrons_per_atom": 1.3, "centre_eV": -4.94, "lower_mark_eV": -8.3, "upper_mark_eV": -0.9}, "In 5p": {"electrons_per_atom": 1.7, "centre_eV": null, "lower_mark_eV": null, "upper_mark_eV": -0.7}, "Bi 6s": {"electrons_per_atom": 1.7, "centre_eV": -10.77, "lower_mark_eV": -12.0, "upper_mark_eV": -4.5}, "Bi 6p": {"electrons_per_atom": 3.2, "centre_eV": -2.96, "lower_mark_eV": -6.5, "upper_mark_eV": -0.7}}, "states_at_the_fermi_level_per_eV_per_atom": 0.4, "mean_states_per_eV_per_atom_in_ranges_from_the_fermi_level": {"−1.5 to 0 eV": 0.48, "−0.3 to 0 eV": 0.44, "0 to 0.3 eV": 0.42, "0 to 1.5 eV": 0.44}, "shares_at_the_fermi_level_percent": {"In 5p": 39, "Bi 6p": 22, "In 5s": 21, "Rh 4d": 12, "Bi 6s": 3, "the rest": 3}, "states_at_the_fermi_level_per_eV_per_atom_of_its_element": {"Rh 4d": 0.42, "In 5s": 0.13, "In 5p": 0.23, "Bi 6s": 0.06, "Bi 6p": 0.41}}, "ground_state": {"method": "r²SCAN+rVV10", "program": "our DFT code", "energy_above_hull_meV_per_atom": 77, "magnetic_order": "none"}, "notes_on_the_results": {"notes": ["Part of In 5p lies far down, among the s bands, which pull its lower mark down to −9.7 eV, and can pull its centre too, which comes out at −3.67 eV, so neither is given as a value.", "Within 1.5 eV of the Fermi level the density of states, per eV and atom and averaged over about 0.1 eV, is highest (0.59) at −1.40 eV. Within 1.5 eV of the Fermi level it is lowest (0.35) at −0.70 eV."]}, "run_times": {"this_property": ["Our DFT code, r²SCAN+rVV10 single point with density of states (9 atoms, 225 k-points, 1,600-point k-mesh for the density of states): 29 s on 16 vCPUs (AMD EPYC)."]}}